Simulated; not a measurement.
{"title": "Surface group's replacement, on β-Si₃N₄(0001) with 6.0 NH₂ and 6.0 NH per nm²: MeOH replaces a surface NH₂ with OMe, releasing NH₃", "sort": "surface group's replacement", "process": "Steps of this sort occur in a surface's treatment before or during atomic layer deposition. These molecules and this surface are one of many combinations that were calculated for comparison, and need not be a working process.", "equation": "NH₂* + MeOH → OMe* + NH₃", "notation": "A star marks what is bound to the surface.", "surface": "β-Si₃N₄(0001) with 6.0 NH₂ and 6.0 NH per nm²", "molecules": ["MeOH, methanol", "NH₃, ammonia"], "series": [{"series": "on several surfaces: MeOH replaces a surface NH₂ with OMe, releasing NH₃", "what_changes": "the surface", "here": "β-Si₃N₄(0001) with 6.0 NH₂ and 6.0 NH per nm²"}, {"series": "on β-Si₃N₄(0001) with 6.0 NH₂ and 6.0 NH per nm²: HY replaces a surface NH₂ with Y, releasing NH₃", "what_changes": "the molecule HY", "here": "MeOH"}], "method": {"slab": "The slab was cut from the bulk crystal, with five atomic planes. Its lowest layers are held at the bulk's places, and their cut bonds are capped with H. Its top was annealed with the learned potential PET-MAD-S 1.6, and r²SCAN+rVV10 then chose among several forms. The cell has r²SCAN+rVV10's own lattice constants. The crystal's own narrow channels run straight through the slab, to its held back. For this record DFT relaxed all but the 60 held atoms of the slab's 159 (Si₄₅N₆₉H₄₅), in a periodic cell of 13.16 by 13.16 Å at 120° (1.50 nm²) that is 25 Å high. Any DFT that went into making the slab beforehand, as for its lattice constants, was done in our DFT code, another plane-wave PAW code.", "dft": "Plane-wave PAW DFT in VASP 6.6.1, with a cutoff of 500 eV, the Γ point alone, Gaussian smearing of 0.01 eV and a dipole correction. Each gas is one molecule in a box, at the same cutoff. The PAW datasets are VASP's C_GW_new, H_GW, N_GW_new, O_GW_new and Si, whose projectors are applied in real space on slabs. Structures were converged on r²SCAN+rVV10's own forces, to 0.03 eV/Å unless a doubt says otherwise, by our optimiser, in which a learned potential only chooses the next point. Each energy is then a single point from a fresh start, with its total moment held at a whole number. Where a closed shell on a slab had orbitals that polarise easily, or a narrow gap, a start with opposed moments was tried too, and a triplet if that won, if the gap was narrow or, in r²SCAN+rVV10, if one atom had filled and empty levels close together. A molecule with a small gap was tried at other total moments. Other methods began from r²SCAN+rVV10's moments, and on a slab kept an open shell's total. The lowest state is given, and that search can miss a lower one. The values in HSE06-D3(BJ), rev-vdW-DF2 and RPBE are such single points on r²SCAN+rVV10's structures, and not those methods' own minima or saddles. RPBE has no dispersion term, so can put a state that dispersion binds, as it does a large adsorbed molecule, far too high. Short launches in RPBE start each run, seed its spins, and print the charges of r²SCAN+rVV10's orbitals, which they then hold still. Their energies and forces, of which VASP can warn, aren't used.", "search": "Paths were searched with the potential PET-MAD (PET-MAD-S 1.6, learned from r²SCAN without spin), with D3(BJ) added. From 1 choice of reacting atoms it relaxed 218 poses with the bonds half made, tried to climb from 30 of them to saddles, and drove the bonds from 20 other starts, and found 50 paths, repeats included. A second learned potential made 146 further searches for saddles and relaxed 200 poses of the adsorbed gas. The path that is given began as the second potential's proposal. 4 of the lowest paths were then tried in DFT. The record gives one that runs downhill from the gas if there is one, and otherwise the lowest, preferring those without side reactions. Each saddle has a negative curvature in DFT, and was followed down on both sides. A lower path, or another reaction altogether, may exist. Any barrier between the gas and the path's start wasn't searched for in DFT.", "clusters": "A value “on a cluster” is the slab's in HSE06-D3(BJ), plus the named method's less HSE06-D3(BJ)'s on CH12N4OSi, which is cut from each structure around the reacting atoms, with H on its 5 cut bonds. A gas is its own cluster. Those runs are PySCF's, all-electron and scalar-relativistic (X2C), with density fitting and no counterpoise correction. The functionals are in x2c-TZVPPall with added diffuse functions, and the VV10 and rVV10 terms are evaluated on densities that were converged without them. CCSD(T) is on restricted Hartree–Fock orbitals in x2c-TZVPPall, with a frozen core, and without the empty natural orbitals that MP2 and HSE06 hardly fill. MP2 adds those orbitals and the step to x2c-QZVPPall with diffuse functions, without extrapolating. Whatever the cluster leaves out, such as most of a molecule's binding by dispersion, stays the hybrid's. As a test of the cut, the change from r²SCAN+rVV10 to HSE06-D3(BJ) in the barrier differs by 0.00 eV between cluster and slab, or 0% of that value. In six other cases, ωB97M-V's values on a cluster lay a mean 0.07 eV (6%) from its values on the whole slab in our DFT code, mostly binding more, and 0.19 eV (25%) for one adsorption.", "zero_point_terms": "They are harmonic, from the vibrations of 14 atoms at and around the reacting bonds, with all the others held. Each is for r²SCAN+rVV10's own states, and needn't suit a method whose value is between others. DFT's are from central differences of 0.03 Å, which soften the turning of an X–H, so that a free H₂'s or HF's reads up to about 200i cm⁻¹. "}, "known_errors": ["This sort of step hasn't been checked against measurements. Where 17 of our saddles' energies from the gas were set against experiments, mostly for small molecules on silicon and metals, r²SCAN+rVV10 was off by 0.38 eV on average (70% of their mean size), and too low in 16. On the same structures the error was 0.30 eV (55%) in rev-vdW-DF2, 0.28 eV (51%) in RPBE. These checks, and any counts of repeated searches, are from calculations in our DFT code, another code. On our DFT code's structures for 81 cases, VASP's barriers and energies differed from that code's by a mean 0.016 eV in r²SCAN+rVV10 (1.4% of their mean size), by 0.009 eV or less in HSE06-D3(BJ) and RPBE (under 1%), and by 0.031 eV in rev-vdW-DF2 (3%). In the 38 quickest of 64 cases that were repeated whole, r²SCAN+rVV10's values differed by a median 0.013 eV (1%). But three of those searches ended with another path or site, and had values up to fourfold, or 1.5 eV, apart.", "In 97 random steps of this kind, searched with one potential, a second search with twice the tries found a path more than 0.1 eV lower, or one with no barrier, in 16, where barriers averaged 0.9 eV. Three slower ones hadn't ended, and neither search can find a mechanism that wasn't among its routes.", "In our DFT code, a finer k-mesh moved barriers and reaction energies by under 0.01 eV on average (under 1%), and by 0.17 eV at most.", "Energies are electronic ones, extrapolated to no smearing, with no zero-point, thermal or entropy terms and no spin–orbit coupling. They hold for this slab and coverage, and the slab's size wasn't varied for this case."], "reacting_bonds": {"site_and_mechanism": "in place of an NH₂ bonded to one Si, with the molecule's hydrogen going straight to the NH₂", "bonds_to_form": ["H165–N134", "Si86–O161"], "bonds_to_break": ["O161–H165"], "bonds_free_to_break_or_stay": ["Si86–N134"]}, "outcome": "Two saddles were found on the path.", "values": [{"quantity": "barrier", "definition": "The energy of saddle 1 less that of the path's start. It's the path's largest rise from a minimum to a later saddle. In HSE06-D3(BJ), rev-vdW-DF2 and RPBE, another of the path's saddles or minima gives a larger value, which is the one given.", "eV": {"r²SCAN+rVV10": 1.49, "CCSD(T) on a cluster": 1.61, "HSE06-D3(BJ)": 1.61, "rev-vdW-DF2": 1.48, "RPBE": 1.93, "ωB97M-V on a cluster": 1.55}, "agreement": "The slab's 3 methods with dispersion span 0.13 eV, or 9% of r²SCAN+rVV10's value.", "zero_point_term_to_add_eV": {"r²SCAN+rVV10": 0.02}}, {"quantity": "saddle's energy from the gas", "definition": "The energy of saddle 1 less that of the reactants apart. It's negative where the saddle lies below the gas's level. In HSE06-D3(BJ), rev-vdW-DF2 and RPBE, another of the path's saddles or minima gives a larger value, which is the one given.", "eV": {"r²SCAN+rVV10": 0.98, "CCSD(T) on a cluster": 1.18, "HSE06-D3(BJ)": 1.14, "rev-vdW-DF2": 1.02, "RPBE": 1.82, "ωB97M-V on a cluster": 1.12}, "agreement": "The slab's 3 methods with dispersion agree on the sign, and span 0.16 eV, or 16% of r²SCAN+rVV10's value. RPBE, without dispersion, has the same sign as r²SCAN+rVV10.", "zero_point_term_to_add_eV": {"r²SCAN+rVV10": 0.07}}, {"quantity": "reverse barrier", "definition": "The energy of saddle 1 less that of the path's end. It's the largest such rise on the way back from the path's end. In HSE06-D3(BJ), rev-vdW-DF2 and RPBE, another of the path's saddles or minima gives a larger value, which is the one given.", "eV": {"r²SCAN+rVV10": 1.71, "CCSD(T) on a cluster": 1.88, "HSE06-D3(BJ)": 1.76, "rev-vdW-DF2": 1.65, "RPBE": 2.01, "ωB97M-V on a cluster": 1.79}, "agreement": "The slab's 3 methods with dispersion span 0.11 eV, or 6% of r²SCAN+rVV10's value.", "zero_point_term_to_add_eV": {"r²SCAN+rVV10": 0.05}}, {"quantity": "adsorption energy", "definition": "The energy of the path's start less that of the reactants apart. It's negative where the gas binds, before it reacts. Only places near the reacting sites were searched.", "eV": {"r²SCAN+rVV10": -0.51, "CCSD(T) on a cluster": -0.43, "HSE06-D3(BJ)": -0.47, "rev-vdW-DF2": -0.46, "RPBE": -0.11, "ωB97M-V on a cluster": -0.43}, "agreement": "The slab's 3 methods with dispersion agree on the sign, and span 0.05 eV, or 10% of r²SCAN+rVV10's value. RPBE, without dispersion, has the same sign as r²SCAN+rVV10.", "zero_point_term_to_add_eV": {"r²SCAN+rVV10": 0.05}}, {"quantity": "reaction energy", "definition": "The energy of the products apart less that of the reactants apart. It's negative where the step releases energy. The surface after was relaxed from this path's end, and may not be in its lowest form.", "eV": {"r²SCAN+rVV10": -0.48, "CCSD(T) on a cluster": -0.47, "HSE06-D3(BJ)": -0.41, "rev-vdW-DF2": -0.44, "RPBE": -0.33, "ωB97M-V on a cluster": -0.45}, "agreement": "The slab's 3 methods with dispersion agree on the sign, and span 0.07 eV, or 15% of r²SCAN+rVV10's value. RPBE, without dispersion, has the same sign as r²SCAN+rVV10.", "zero_point_term_to_add_eV": {"r²SCAN+rVV10": -0.04}}, {"quantity": "reaction energy before anything leaves", "definition": "The energy of the path's end less that of the reactants apart.", "eV": {"r²SCAN+rVV10": -0.73, "CCSD(T) on a cluster": -0.69, "HSE06-D3(BJ)": -0.62, "rev-vdW-DF2": -0.63, "RPBE": -0.19, "ωB97M-V on a cluster": -0.67}, "agreement": "The slab's 3 methods with dispersion agree on the sign, and span 0.11 eV, or 15% of r²SCAN+rVV10's value. RPBE, without dispersion, has the same sign as r²SCAN+rVV10.", "zero_point_term_to_add_eV": {"r²SCAN+rVV10": 0.02}}, {"quantity": "desorption energy of what leaves", "definition": "The energy of the products apart less that of the path's end. It includes the surface's relaxation afterwards, and no barrier to it was searched for.", "eV": {"r²SCAN+rVV10": 0.25, "CCSD(T) on a cluster": 0.22, "HSE06-D3(BJ)": 0.21, "rev-vdW-DF2": 0.19, "RPBE": -0.13, "ωB97M-V on a cluster": 0.22}, "agreement": "The slab's 3 methods with dispersion agree on the sign, and span 0.06 eV, or 24% of r²SCAN+rVV10's value. RPBE, without dispersion, has the opposite sign to r²SCAN+rVV10.", "zero_point_term_to_add_eV": {"r²SCAN+rVV10": -0.06}}], "rate_constants": {"about": "log₁₀ of rates in s⁻¹ over one saddle at one site, by harmonic transition-state theory. Each takes its method's energies, and r²SCAN+rVV10's quantum vibrations of the atoms that the zero-point terms cover, with those under 50 cm⁻¹ raised to that. The spread is that of the methods with dispersion. It isn't the whole error, since tunnelling, other paths, anharmonic motion and the other atoms' entropy are left out. None is given where a barrier is too low for the theory, or from a molecule that the method binds by under 3kT. They haven't been checked against measurements, and aren't rates of growth or etching.", "tables": [{"of": "From the gas over saddle 1. It's for a free site and an ideal gas at 1 Torr, and holds while adsorbed molecules mostly desorb again. None is given where they would mostly fill the site. In rev-vdW-DF2 and RPBE another saddle or minimum gives a larger rise, so there the step is probably slower.", "rates": [{"celsius": 100, "log10_per_second": {"r²SCAN+rVV10": -13.2, "CCSD(T) on a cluster": -15.9, "HSE06-D3(BJ)": -15.0, "rev-vdW-DF2": -13.2, "RPBE": -23.1, "ωB97M-V on a cluster": -15.1}, "spread_in_decades": 2.7}, {"celsius": 200, "log10_per_second": {"r²SCAN+rVV10": -10.2, "CCSD(T) on a cluster": -12.3, "HSE06-D3(BJ)": -11.6, "rev-vdW-DF2": -10.2, "RPBE": -18.0, "ωB97M-V on a cluster": -11.7}, "spread_in_decades": 2.1}, {"celsius": 300, "log10_per_second": {"r²SCAN+rVV10": -8.2, "CCSD(T) on a cluster": -10.0, "HSE06-D3(BJ)": -9.4, "rev-vdW-DF2": -8.2, "RPBE": -14.6, "ωB97M-V on a cluster": -9.5}, "spread_in_decades": 1.8}, {"celsius": 400, "log10_per_second": {"r²SCAN+rVV10": -6.8, "CCSD(T) on a cluster": -8.3, "HSE06-D3(BJ)": -7.8, "rev-vdW-DF2": -6.8, "RPBE": -12.3, "ωB97M-V on a cluster": -7.9}, "spread_in_decades": 1.5}]}, {"of": "From the path's start over saddle 1. The molecule can desorb instead, so this doesn't rank gases by how readily they react. In rev-vdW-DF2 and RPBE another saddle or minimum gives a larger rise, so there the step is probably slower.", "rates": [{"celsius": 100, "log10_per_second": {"r²SCAN+rVV10": -8.8, "CCSD(T) on a cluster": -10.3, "HSE06-D3(BJ)": -10.0, "rev-vdW-DF2": -8.1, "RPBE": null, "ωB97M-V on a cluster": -9.5}, "spread_in_decades": 2.2}, {"celsius": 200, "log10_per_second": {"r²SCAN+rVV10": -4.5, "CCSD(T) on a cluster": -5.7, "HSE06-D3(BJ)": -5.4, "rev-vdW-DF2": -3.9, "RPBE": null, "ωB97M-V on a cluster": -5.1}, "spread_in_decades": 1.8}, {"celsius": 300, "log10_per_second": {"r²SCAN+rVV10": -1.7, "CCSD(T) on a cluster": -2.7, "HSE06-D3(BJ)": -2.5, "rev-vdW-DF2": -1.2, "RPBE": null, "ωB97M-V on a cluster": -2.2}, "spread_in_decades": 1.5}, {"celsius": 400, "log10_per_second": {"r²SCAN+rVV10": 0.3, "CCSD(T) on a cluster": -0.6, "HSE06-D3(BJ)": -0.4, "rev-vdW-DF2": 0.7, "RPBE": null, "ωB97M-V on a cluster": -0.2}, "spread_in_decades": 1.3}]}, {"of": "Backwards from the path's end over saddle 1. The molecule can desorb instead, so this doesn't rank gases by how readily they react. In rev-vdW-DF2 and RPBE another saddle or minimum gives a larger rise, so there the step is probably slower.", "rates": [{"celsius": 100, "log10_per_second": {"r²SCAN+rVV10": -12.9, "CCSD(T) on a cluster": -15.2, "HSE06-D3(BJ)": -13.3, "rev-vdW-DF2": -11.6, "RPBE": null, "ωB97M-V on a cluster": -14.1}, "spread_in_decades": 3.6}, {"celsius": 200, "log10_per_second": {"r²SCAN+rVV10": -8.0, "CCSD(T) on a cluster": -9.9, "HSE06-D3(BJ)": -8.4, "rev-vdW-DF2": -7.0, "RPBE": null, "ωB97M-V on a cluster": -9.0}, "spread_in_decades": 2.9}, {"celsius": 300, "log10_per_second": {"r²SCAN+rVV10": -4.9, "CCSD(T) on a cluster": -6.4, "HSE06-D3(BJ)": -5.2, "rev-vdW-DF2": null, "RPBE": null, "ωB97M-V on a cluster": -5.7}}, {"celsius": 400, "log10_per_second": {"r²SCAN+rVV10": -2.7, "CCSD(T) on a cluster": null, "HSE06-D3(BJ)": null, "rev-vdW-DF2": null, "RPBE": null, "ωB97M-V on a cluster": null}}]}]}, "notes": ["A separate search over sites and conformers found no product of this equation alone that lies more than 0.05 eV below this path's.", "HSE06-D3(BJ)'s exact exchange is on VASP's coarser grid (PRECFOCK = Fast). "], "states": {"about": "All of these are r²SCAN+rVV10's, unless a key names another method. An atom's number is its place in the cell, and a bonded neighbour is any atom within about 1.3 times the sum of the covalent radii, which at a saddle can be a mere contact. Energies count from the surface before the step, with any arriving gas far away. An imaginary wavenumber is from DFT's curvature along a direction that the optimiser's model gave, so its size is roughly a lower limit. Stiff vibrations are the harmonic ones above 1300 cm⁻¹, of the atoms around the reacting bonds alone. A slab's gap and edges are those of the whole thin slab at its k-points, surface states and underside included, so they aren't the material's own. Where a molecule has no bound empty level, its LUMO is a state of its box. The dipole is the whole cell's, and is positive where its positive end is on top. Bader's charges are from VASP's smooth valence density, in basins that critic2 found, and in tests lay up to 0.23 e from those of our DFT code (about 6% of Si's, and 10% of H's). ", "in_order": [{"state": "the surface before the step", "is": "a minimum", "lengths_Å": {"Si86–N134": 1.73}, "stiff_vibrations_per_cm": [1526, 3390, 3502, 3603], "bonded_neighbours_Å": {"Si86": "N97 1.71, N95 1.73, N134 1.73, N80 1.73", "N134": "H140 1.01, H137 1.01, Si86 1.73"}, "bader_charges_e": {"Si86": 3.1, "N134": -1.67}, "gap_eV": {"r²SCAN+rVV10": 3.7, "HSE06-D3(BJ)": 4.14}, "band_edges_from_the_vacuum_eV": {"r²SCAN+rVV10": {"highest_filled": -4.24, "lowest_empty": -0.54}, "HSE06-D3(BJ)": {"highest_filled": -4.86, "lowest_empty": -0.72}}, "dipole_e_Å": 0.75}, {"state": "the arriving gas", "is": "a molecule of CH₄O", "lengths_Å": {"O161–H165": 0.96}, "stiff_vibrations_per_cm": [1370, 1464, 1486, 1502, 2982, 3036, 3113, 3803], "bonded_neighbours_Å": {"O161": "H165 0.96, C160 1.42", "H165": "O161 0.96"}, "bader_charges_e": {"O161": -1.17, "H165": 0.61}, "homo_lumo_gap_eV": {"r²SCAN+rVV10": 6.37, "HSE06-D3(BJ)": 7.05}}, {"state": "the path's start", "is": "a minimum", "energy_eV": -0.51, "lengths_Å": {"H165–N134": 1.74, "Si86–O161": 3.45, "O161–H165": 1.0, "Si86–N134": 1.75}, "bonded_neighbours_Å": {"Si86": "N97 1.70, N95 1.71, N80 1.73, N134 1.75", "N134": "H137 1.01, H140 1.02, Si86 1.75", "O161": "H165 1.00, C160 1.41", "H165": "O161 1.00"}, "bader_charges_e": {"Si86": 3.1, "N134": -1.64, "O161": -1.23, "H165": 0.64, "sum over the atoms from the gas": -0.05}, "gap_eV": {"r²SCAN+rVV10": 3.77, "HSE06-D3(BJ)": 4.21}, "dipole_e_Å": 0.62}, {"state": "saddle 1", "is": "a saddle", "energy_eV": 0.98, "lengths_Å": {"H165–N134": 1.02, "Si86–O161": 2.34, "O161–H165": 2.24, "Si86–N134": 1.87}, "angles_deg": {"O161–H165–N134": 91, "Si86–N134–H165": 107, "H165–O161–Si86": 62, "N134–Si86–O161": 71}, "bonded_neighbours_Å": {"Si86": "N97 1.69, N95 1.71, N80 1.79, N134 1.87", "N134": "H140 1.02, H165 1.02, H137 1.02, Si86 1.87", "O161": "C160 1.38", "H165": "N134 1.02"}, "bader_charges_e": {"Si86": 3.08, "N134": -1.5, "O161": -1.26, "H165": 0.49}, "gap_eV": {"r²SCAN+rVV10": 3.7, "HSE06-D3(BJ)": 4.3}, "dipole_e_Å": 0.47}, {"state": "intermediate 1", "is": "a minimum", "energy_eV": 0.8, "lengths_Å": {"H165–N134": 1.02, "Si86–O161": 1.83, "O161–H165": 2.49, "Si86–N134": 1.98}}, {"state": "saddle 2", "is": "a saddle", "energy_eV": 0.97, "lengths_Å": {"H165–N134": 1.01, "Si86–O161": 1.73, "O161–H165": 2.8, "Si86–N134": 2.52}, "angles_deg": {"O161–H165–N134": 64, "Si86–N134–H165": 111, "H165–O161–Si86": 80, "N134–Si86–O161": 70}, "bonded_neighbours_Å": {"Si86": "N97 1.71, N95 1.73, N80 1.80, O161 1.73", "N134": "H140 1.01, H165 1.01, H137 1.02", "O161": "C160 1.41, Si86 1.73", "H165": "N134 1.01"}, "bader_charges_e": {"Si86": 3.09, "N134": -1.28, "O161": -1.38, "H165": 0.42}, "gap_eV": {"r²SCAN+rVV10": 3.65, "HSE06-D3(BJ)": 4.15}, "dipole_e_Å": 0.72}, {"state": "the path's end", "is": "a minimum", "energy_eV": -0.73, "lengths_Å": {"H165–N134": 1.01, "Si86–O161": 1.66, "O161–H165": 3.84, "Si86–N134": 4.62}, "bonded_neighbours_Å": {"Si86": "O161 1.66, N97 1.70, N80 1.72, N95 1.72", "N134": "H165 1.01, H140 1.02, H137 1.02", "O161": "C160 1.42, Si86 1.66", "H165": "N134 1.01"}, "bader_charges_e": {"Si86": 3.13, "N134": -1.26, "O161": -1.38, "H165": 0.42}, "gap_eV": {"r²SCAN+rVV10": 3.71, "HSE06-D3(BJ)": 4.15}, "dipole_e_Å": 0.68}, {"state": "the surface after the step", "is": "a minimum", "lengths_Å": {"Si86–O161": 1.66}, "stiff_vibrations_per_cm": [1462, 1482, 1483, 2961, 3012, 3069, 3371], "bonded_neighbours_Å": {"Si86": "O161 1.66, N97 1.70, N80 1.72, N95 1.72", "O161": "C160 1.41, Si86 1.66"}, "bader_charges_e": {"Si86": 3.13, "O161": -1.39}, "gap_eV": {"r²SCAN+rVV10": 3.71, "HSE06-D3(BJ)": 4.16}, "band_edges_from_the_vacuum_eV": {"r²SCAN+rVV10": {"highest_filled": -4.25, "lowest_empty": -0.54}, "HSE06-D3(BJ)": {"highest_filled": -4.84, "lowest_empty": -0.68}}, "dipole_e_Å": 0.75}, {"state": "the leaving gas", "is": "a molecule of NH₃", "lengths_Å": {"H165–N134": 1.01}, "stiff_vibrations_per_cm": [1662, 1663, 3447, 3569, 3570], "bonded_neighbours_Å": {"N134": "H137 1.01, H165 1.01, H140 1.01", "H165": "N134 1.01"}, "bader_charges_e": {"N134": -1.23, "H165": 0.41}, "homo_lumo_gap_eV": {"r²SCAN+rVV10": 6.21, "HSE06-D3(BJ)": 6.75}}]}, "structures": {"about": "Positions in Å of the reacting groups and the atoms that hold them, with the vacuum along +z. The slab is periodic in its plane, so two bonded atoms may be printed a cell apart. The minima and saddles are r²SCAN+rVV10's.", "the path's start": "N80 1.96 8.98 11.55; Si86 1.53 9.82 13.01; N95 2.19 11.39 13.17; N97 -0.16 9.98 12.94; N134 1.89 8.98 14.50; H137 2.79 9.18 14.93; H140 1.79 7.97 14.41; C160 0.50 10.40 17.38; O161 0.00 10.18 16.07; H162 1.45 10.95 17.37; H163 -0.23 11.00 17.92; H164 0.65 9.46 17.93; H165 0.70 9.69 15.56", "saddle 1": "N80 1.97 8.99 11.59; Si86 1.51 9.84 13.10; N95 2.21 11.39 13.18; N97 -0.16 9.94 12.90; N134 2.51 8.80 14.29; H137 3.38 8.47 13.88; H140 1.95 8.01 14.60; C160 1.24 10.28 16.42; O161 0.57 10.03 15.24; H162 2.18 10.88 16.27; H163 0.65 10.88 17.13; H164 1.54 9.36 16.97; H165 2.72 9.40 15.09", "saddle 2": "N80 1.94 8.98 11.66; Si86 1.47 9.79 13.20; N95 2.23 11.34 13.22; N97 -0.18 10.08 12.84; N134 3.29 8.53 14.40; H137 4.03 8.04 13.91; H140 2.72 7.86 14.89; C160 1.54 9.90 16.00; O161 0.97 9.41 14.81; H162 2.29 10.68 15.82; H163 0.74 10.34 16.62; H164 2.00 9.10 16.59; H165 3.73 9.13 15.10", "the path's end": "N80 1.97 8.98 11.55; Si86 1.53 9.82 12.99; N95 2.19 11.40 13.17; N97 -0.16 10.03 12.95; N134 4.35 8.28 16.32; H137 3.71 8.14 15.54; H140 3.90 7.86 17.13; C160 1.53 9.43 15.59; O161 1.99 8.97 14.33; H162 2.26 10.12 16.04; H163 0.57 9.94 15.52; H164 1.41 8.57 16.26; H165 5.17 7.72 16.10"}, "run_times": ["search for the step's paths with the learned potential PET-MAD and D3(BJ) (165 atoms): 4,534 s on 16 vCPUs (AMD EPYC).", "first guesses at the step's saddles with the learned potential PET-MAD and D3(BJ) (165 atoms): 854 s on 16 vCPUs (AMD EPYC).", "searches for saddles and their ends with a learned potential, and not DFT, 3 runs (165 atoms): 20 to 89 s each on one shared H100.", "relaxations with a learned potential, and not DFT, 2 runs (161 to 165 atoms): 30 to 38 s each on one shared H100.", "checks of the proposed structures with the learned potential PET-MAD and D3(BJ), 2 runs (165 atoms): 55 to 200 s each on 8 vCPUs (Intel Xeon).", "search for the lowest product with the learned potential PET-MAD and D3(BJ) (165 atoms): 560 s on 16 vCPUs (AMD EPYC).", "single points of a molecule or a capped cluster in HSE06-D3(BJ), ωB97M-V, r²SCAN+rVV10, in a triple-zeta basis, in PySCF, 8 runs (4 to 19 atoms): 8 to 93 s each on 8 vCPUs (AMD EPYC, Intel Xeon).", "CCSD(T) of a molecule or a capped cluster in a triple-zeta basis, with MP2 in a quadruple-zeta one, in PySCF, 4 runs (4 to 15 atoms): 8 to 153 s each on 8 vCPUs (AMD EPYC, Intel Xeon).", "CCSD(T) of a molecule or a capped cluster in a triple-zeta basis, with MP2 in a quadruple-zeta one, in PySCF, 4 runs (19 atoms): 205 to 305 s each on 16 vCPUs (AMD EPYC, Intel Xeon)."]}